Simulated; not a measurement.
{"material": "LaPt₅ on O-terminated diamond(001)", "family": "contacts to diamond", "design": {"semiconductor": "diamond", "face": "(001)", "contact": "LaPt5", "termination": "O"}, "name": "LaPt₅ on O-terminated diamond(001)", "semiconductor": "diamond", "semiconductor_face": "(001)", "contact": "LaPt5", "contact_structure": "relaxed from COD 1523073", "contact_space_group": "P6/mmm", "spin": "none, so any magnetic order is left out", "terminating_element": "O", "segregated_element": null, "method": "Periodic cells of alternating semiconductor and contact, each with two interfaces and its own orientation of the contact, which takes the strain. The learned potential PET-MAD chose each cell's endings and arrangement. Our DFT code then relaxed all but the semiconductor's middle in r²SCAN (PAW, 480 eV). A barrier joins r²SCAN's Fermi level to the bulk's HSE06 band edges through the electrostatic potential in that middle, with spin–orbit coupling in the valence edge. It and the interface energy are means of the cell's two interfaces. The interface energy is against the bulk semiconductor and the strained contact, whose strain energy is the learned potential's, at the chemical potentials given, which are in the middle of any range that is left free, and against the pure element for any added atoms. That with no reservoir has each cell at the potentials that favour it least, of those that the two crystals allow. A relaxation has settled once its forces are under 0.12 eV/Å and the next step promises under 0.03 eV, or once they are under 0.35 eV/Å and two steps have gained under 0.03 eV.", "check_against_measurements": {"summary": "This method failed its comparison with measurements on such contacts. Against published hole barriers of 38 contacts on bare or terminated diamond, it was 0.62 eV off (root mean square), and 0.31 eV too high on average. The difference between two contacts or terminations was 0.66 eV off, which ties with the 0.67 eV of predicting none. Compounds and interface energies are unchecked. That comparison came before terminated faces were made to keep their order, and a rerun of most of those cases was no better. The calculated gap is 5.30 eV, against a measured 5.47 (as quoted by Baumann and Nemanich, Journal of Applied Physics 83, 2072, 1998). So these values are this method's, and aren't known to be a real contact's.", "properties": {}}, "notes": ["with one cell, the barrier is that of the arrangement found, and another search could give a different one", "the interface energy includes the added atoms' binding, against their own gas or crystal, so it can be negative", "every interface is clean and at 0 K; the search lets the outer 3 to 4 Å of each crystal mix, which for a reactive metal can take up most or all of the contact, as that may be only 11 Å thick", "the search is short and can miss the lowest arrangement, and the barriers have no image lowering or band bending", "the k-mesh is shifted to leave out the zone's centre, so states at a band's very edge aren't sampled; a negative barrier means that the Fermi level lies in the band, and its size is rough", "VASP supplied the band edges' small steps from the k-mesh to the true extrema, and the spin–orbit shift", "each face has one terminating atom for each of its outer atoms, and the search favoured arrangements that keep that layer on it under the contact"], "caution": "Some of these results are doubtful; see the notes after them.", "electron_barrier_eV": 3.79, "hole_barrier_eV": 1.51, "hse06_band_gap_eV": 5.3, "interface_energy_J_per_m2": -0.97, "interface_energy_with_no_reservoir_J_per_m2": -0.62, "values_are": "means over the cells", "cells_without_a_result": 0, "barrier_standard_error_eV": 0.52, "barrier_standard_error_is": "from the 0.52 eV by which such a contact's cells usually scatter", "chemical_potentials_against_the_elements_eV": {"C": 0.0, "La": -2.51, "Pt": -0.5}, "cells": [{"contact_face": "(20-21)", "contact_strains_percent": [5.8, -0.2], "area_angstrom2": 57.1, "formula": "C180La7O18Pt30", "electron_barrier_eV": 3.79, "hole_barrier_eV": 1.51, "interface_energy_J_per_m2": -0.97, "rough_electron_barriers_at_the_semiconductors_upper_and_lower_faces_from_the_field_in_its_middle_eV": [3.95, 3.63], "k_mesh": [6, 4, 1], "largest_force_eV_per_angstrom": 0.151, "relaxation_settled": false, "thickest_mixed_layer_angstrom": 0.0, "contact_atoms": 37, "contact_atoms_over_3.6_angstrom_from_the_semiconductors": 33, "structure_from_the_learned_potential": {"lattice_angstrom": [[2.518, 5.035, 0.0], [-10.071, 2.518, 0.0], [1.767, -1.028, 34.588]], "species": ["Pt", "Pt", "Pt", "Pt", "Pt", "Pt", "Pt", "Pt", "Pt", "La", "La", "O", "O", "O", "O", "O", "O", "O", "O", "O", "C", "C", "C", "C", "C", "C", "C", "C", "C", "C", "C", "C", "C", "C", "C", "C", "C", "C", "C", "C", "C", "C", "C", "C", "C", "C", "C", "C", "C", "C", "C", "C", "C", "C", "C", "C", "C", "C", "C", "C", "C", "C", "C", "C", "C", "C", "C", "C", "C", "C", "C", "C", "C", "C", "C", "C", "C", "C", "C", "C", "C", "C", "C", "C", "C", "C", "C", "C", "C", "C", "C", "C", "C", "C", "C", "C", "C", "C", "C", "C", "C", "C", "C", "C", "C", "C", "C", "C", "C", "C", "C", "C", "C", "C", "C", "C", "C", "C", "C", "C", "C", "C", "C", "C", "C", "C", "C", "C", "C", "C", "C", "C", "C", "C", "C", "C", "C", "C", "C", "C", "C", "C", "C", "C", "C", "C", "C", "C", "C", "C", "C", "C", "C", "C", "C", "C", "C", "C", "C", "C", "C", "C", "C", "C", "C", "C", "C", "C", "C", "C", "C", "C", "C", "C", "C", "C", "C", "C", "C", "C", "C", "C", "C", "C", "C", "C", "C", "C", "C", "C", "C", "C", "C", "C", "C", "C", "C", "C", "C", "C", "O", "O", "O", "O", "O", "O", "O", "O", "O", "La", "La", "Pt", "Pt", "Pt", "Pt", "Pt", "Pt", "Pt", "Pt", "Pt", "Pt", "La", "Pt", "Pt", "Pt", "Pt", "Pt", "La", "Pt", "Pt", "Pt", "Pt", "Pt", "La", "Pt"], "cartesian_positions_angstrom": [[-4.049, 2.246, -14.812], [-9.106, 3.496, -14.692], [-7.907, 6.006, -14.593], [-1.714, 0.851, -14.375], [0.027, 3.004, -13.047], [-1.389, 5.318, -12.926], [-2.614, 2.928, -12.742], [-7.606, 4.099, -12.59], [-5.397, 2.589, -12.645], [-4.724, 5.421, -11.924], [-0.376, 0.112, -11.711], [-6.302, 6.302, -10.196], [-3.827, 6.262, -10.132], [-1.776, 1.249, -10.112], [1.168, 3.67, -10.065], [-4.078, 1.278, -10.041], [0.398, 1.258, -9.705], [-7.412, 3.811, -9.659], [-5.038, 3.787, -9.661], [-2.61, 3.777, -9.636], [-1.172, 1.264, -9.008], [-5.892, 6.304, -8.888], [-3.902, 1.268, -8.864], [-8.642, 3.774, -8.861], [1.251, 3.754, -8.856], [-4.197, 6.293, -8.86], [-1.499, 3.783, -8.822], [-6.265, 3.779, -8.831], [-3.854, 3.776, -8.822], [-1.234, 2.525, -8.089], [1.302, 5.045, -8.077], [-1.284, 5.024, -8.052], [-8.753, 5.038, -8.002], [-3.811, 2.51, -7.988], [-8.719, 2.512, -7.994], [-6.244, 5.044, -7.987], [-3.845, 5.037, -7.973], [-6.322, 2.512, -7.978], [0.002, 5.038, -7.168], [0.012, 2.521, -7.151], [-10.035, 2.514, -7.154], [-2.525, 2.494, -7.138], [-2.559, 5.041, -7.114], [-7.518, 5.061, -7.106], [-5.058, 2.497, -7.095], [-7.536, 2.54, -7.057], [-5.048, 5.022, -7.055], [0.007, 3.78, -6.257], [-2.514, 1.247, -6.257], [0.012, 1.262, -6.262], [-7.535, 6.307, -6.232], [-2.521, 3.764, -6.244], [-2.526, 6.285, -6.213], [-7.542, 3.792, -6.199], [-5.045, 3.768, -6.198], [-5.026, 6.299, -6.183], [-1.25, 1.25, -5.364], [-1.26, 3.778, -5.355], [1.267, 3.779, -5.355], [-3.766, 1.254, -5.349], [-8.812, 3.788, -5.342], [-6.293, 6.304, -5.322], [-3.775, 3.762, -5.334], [-6.295, 3.779, -5.319], [-3.776, 6.292, -5.312], [-1.259, 2.513, -4.464], [1.258, 5.03, -4.461], [-1.26, 5.04, -4.457], [1.253, 2.521, -4.454], [-3.771, 2.51, -4.45], [-8.812, 2.526, -4.445], [-6.293, 5.036, -4.439], [-3.775, 5.031, -4.443], [-6.294, 2.521, -4.436], [-7.553, 2.518, -3.561], [-7.553, 5.036, -3.561], [-5.036, 2.518, -3.561], [-5.036, 5.036, -3.561], [-2.518, 2.518, -3.561], [-2.518, 5.036, -3.561], [0.0, 0.0, -3.561], [0.0, 2.518, -3.561], [0.0, 5.036, -3.561], [-7.553, 3.777, -2.67], [-7.553, 6.294, -2.67], [-5.036, 3.777, -2.67], [-5.036, 6.294, -2.67], [-2.518, 3.777, -2.67], [-5.036, 1.259, -2.67], [0.0, 1.259, -2.67], [0.0, 3.777, -2.67], [-2.518, 1.259, -2.67], [-3.777, 6.294, -1.78], [-6.294, 3.777, -1.78], [-3.777, 1.259, -1.78], [-3.777, 3.777, -1.78], [-1.259, 1.259, -1.78], [-1.259, 3.777, -1.78], [-6.294, 6.294, -1.78], [-8.812, 3.777, -1.78], [1.259, 3.777, -1.78], [-6.294, 2.518, -0.89], [-6.294, 5.036, -0.89], [-3.777, 2.518, -0.89], [-3.777, 5.036, -0.89], [-1.259, 2.518, -0.89], [-1.259, 5.036, -0.89], [-8.812, 2.518, -0.89], [1.259, 2.518, -0.89], [1.259, 5.036, -0.89], [-2.518, 5.036, 0.0], [-5.036, 2.518, 0.0], [0.0, 5.036, 0.0], [-2.518, 2.518, 0.0], [0.0, 0.0, 0.0], [0.0, 2.518, 0.0], [-5.036, 5.036, 0.0], [-7.553, 2.518, 0.0], [-7.553, 5.036, 0.0], [-2.518, 6.294, 0.89], [-5.036, 3.777, 0.89], [-2.518, 1.259, 0.89], [-2.518, 3.777, 0.89], [0.0, 1.259, 0.89], [0.0, 3.777, 0.89], [-5.036, 6.294, 0.89], [-7.553, 3.777, 0.89], [-7.553, 6.294, 0.89], [-1.259, 3.777, 1.78], [-3.777, 1.259, 1.78], [1.259, 3.777, 1.78], [-1.259, 1.259, 1.78], [-6.294, 6.294, 1.78], [-8.812, 3.777, 1.78], [-3.777, 3.777, 1.78], [-3.777, 6.294, 1.78], [-6.294, 3.777, 1.78], [-1.259, 5.036, 2.67], [-3.777, 2.518, 2.67], [1.259, 5.036, 2.67], [-1.259, 2.518, 2.67], [-8.812, 2.518, 2.67], [1.259, 2.518, 2.67], [-3.777, 5.036, 2.67], [-6.294, 2.518, 2.67], [-6.294, 5.036, 2.67], [0.0, 2.518, 3.561], [0.0, 5.036, 3.561], [-7.553, 5.036, 3.561], [0.0, 0.0, 3.561], [-5.036, 5.036, 3.561], [-7.553, 2.518, 3.561], [-2.518, 2.518, 3.561], [-2.518, 5.036, 3.561], [-5.036, 2.518, 3.561], [-5.04, 1.259, 4.431], [-5.036, 3.78, 4.44], [-2.521, 3.768, 4.442], [-2.517, 1.258, 4.439], [-5.041, 6.301, 4.445], [0.006, 3.776, 4.453], [-7.551, 6.297, 4.463], [-7.555, 3.782, 4.459], [0.003, 1.252, 4.458], [-3.784, 3.766, 5.315], [-3.775, 6.298, 5.306], [-1.263, 1.256, 5.335], [-3.784, 1.252, 5.319], [-6.29, 3.796, 5.337], [-1.262, 3.772, 5.332], [1.264, 3.771, 5.36], [-6.284, 6.304, 5.364], [-8.809, 3.775, 5.372], [-3.776, 5.016, 6.172], [-6.276, 2.539, 6.189], [-1.267, 2.503, 6.217], [1.25, 5.052, 6.232], [-1.291, 5.044, 6.212], [-3.792, 2.496, 6.205], [-8.807, 5.023, 6.262], [-6.282, 5.071, 6.261], [-8.793, 2.508, 6.28], [-2.532, 2.511, 7.09], [-2.566, 5.035, 7.087], [-0.043, 5.04, 7.096], [-5.046, 2.511, 7.098], [-4.974, 5.044, 7.102], [-0.015, 2.511, 7.137], [-7.468, 2.515, 7.134], [-7.552, 7.548, 7.166], [-7.529, 5.061, 7.171], [-2.522, 3.77, 7.937], [-2.642, 1.258, 7.945], [-4.988, 3.774, 7.945], [-0.078, 3.79, 7.964], [-2.927, 6.294, 7.979], [-4.625, 6.284, 7.99], [-0.007, 1.26, 8.045], [-7.675, 6.31, 8.04], [-7.402, 3.776, 8.031], [-3.728, 3.747, 8.77], [1.093, 3.809, 8.773], [-1.328, 3.777, 8.766], [-6.096, 3.79, 8.783], [-8.365, 3.721, 8.924], [-2.81, 1.274, 9.12], [-0.539, 1.254, 9.164], [-2.554, 6.276, 9.252], [-5.033, 6.212, 9.299], [-6.973, 7.007, 10.375], [-3.389, 5.153, 10.922], [-8.536, 4.757, 11.798], [-6.267, 3.453, 11.834], [-1.157, 2.143, 12.032], [0.16, 4.787, 12.12], [-3.779, 2.106, 12.265], [-2.008, 4.244, 13.588], [-4.674, 4.133, 13.895], [-5.867, 1.63, 13.87], [0.378, 2.868, 14.015], [-7.352, 3.963, 14.182], [-2.514, 1.355, 14.866], [-5.444, 6.247, 15.418], [-9.283, 3.55, 15.949], [-8.021, 5.991, 15.93], [-3.127, 4.897, 15.936], [-0.65, 3.596, 16.286], [-6.016, 3.304, 16.904], [-1.272, 0.485, 17.501], [-2.712, 3.033, 17.844], [-1.458, 5.631, 17.888], [-6.361, 6.71, 17.885], [-4.029, 5.347, 18.441], [0.556, 2.732, 18.943], [-4.616, 2.703, 19.663]]}, "structure_relaxed_in_r2scan": {"lattice_angstrom": [[2.518, 5.035, 0.0], [-10.071, 2.518, 0.0], [1.915, -1.058, 34.445]], "species": ["Pt", "Pt", "Pt", "Pt", "Pt", "Pt", "Pt", "Pt", "Pt", "La", "La", "O", "O", "O", "O", "O", "O", "O", "O", "O", "C", "C", "C", "C", "C", "C", "C", "C", "C", "C", "C", "C", "C", "C", "C", "C", "C", "C", "C", "C", "C", "C", "C", "C", "C", "C", "C", "C", "C", "C", "C", "C", "C", "C", "C", "C", "C", "C", "C", "C", "C", "C", "C", "C", "C", "C", "C", "C", "C", "C", "C", "C", "C", "C", "C", "C", "C", "C", "C", "C", "C", "C", "C", "C", "C", "C", "C", "C", "C", "C", "C", "C", "C", "C", "C", "C", "C", "C", "C", "C", "C", "C", "C", "C", "C", "C", "C", "C", "C", "C", "C", "C", "C", "C", "C", "C", "C", "C", "C", "C", "C", "C", "C", "C", "C", "C", "C", "C", "C", "C", "C", "C", "C", "C", "C", "C", "C", "C", "C", "C", "C", "C", "C", "C", "C", "C", "C", "C", "C", "C", "C", "C", "C", "C", "C", "C", "C", "C", "C", "C", "C", "C", "C", "C", "C", "C", "C", "C", "C", "C", "C", "C", "C", "C", "C", "C", "C", "C", "C", "C", "C", "C", "C", "C", "C", "C", "C", "C", "C", "C", "C", "C", "C", "C", "C", "C", "C", "C", "C", "C", "O", "O", "O", "O", "O", "O", "O", "O", "O", "La", "La", "Pt", "Pt", "Pt", "Pt", "Pt", "Pt", "Pt", "Pt", "Pt", "Pt", "La", "Pt", "Pt", "Pt", "Pt", "Pt", "La", "Pt", "Pt", "Pt", "Pt", "Pt", "La", "Pt"], "cartesian_positions_angstrom": [[-4.083, 2.227, -14.786], [-9.12, 3.456, -14.695], [-7.949, 5.966, -14.625], [-1.735, 0.802, -14.408], [0.042, 2.951, -13.042], [-1.366, 5.24, -12.926], [-2.581, 2.831, -12.732], [-7.6, 4.07, -12.571], [-5.328, 2.581, -12.548], [-4.743, 5.432, -11.928], [-0.462, 0.109, -11.728], [-6.274, 6.313, -10.202], [-3.835, 6.269, -10.146], [-1.775, 1.222, -10.136], [1.257, 3.64, -10.073], [-4.103, 1.287, -10.046], [0.329, 1.263, -9.666], [-7.446, 3.81, -9.658], [-5.058, 3.783, -9.667], [-2.653, 3.782, -9.64], [-1.124, 1.255, -9.03], [-5.885, 6.309, -8.895], [-3.899, 1.268, -8.875], [-8.66, 3.778, -8.84], [1.253, 3.742, -8.861], [-4.202, 6.296, -8.869], [-1.486, 3.786, -8.86], [-6.277, 3.785, -8.838], [-3.853, 3.779, -8.834], [-1.254, 2.524, -8.094], [1.3, 5.035, -8.086], [-1.296, 5.024, -8.057], [-8.762, 5.035, -7.994], [-3.817, 2.512, -8.0], [-8.722, 2.516, -8.0], [-6.246, 5.052, -7.996], [-3.845, 5.041, -7.988], [-6.324, 2.514, -7.994], [-0.005, 5.035, -7.173], [-0.0, 2.521, -7.153], [-10.036, 2.512, -7.156], [-2.53, 2.493, -7.144], [-2.558, 5.047, -7.122], [-7.52, 5.065, -7.108], [-5.062, 2.498, -7.104], [-7.536, 2.541, -7.062], [-5.045, 5.016, -7.06], [0.004, 3.778, -6.265], [-2.523, 1.246, -6.258], [0.001, 1.26, -6.258], [-7.536, 6.309, -6.234], [-2.522, 3.768, -6.248], [-2.531, 6.288, -6.221], [-7.542, 3.794, -6.204], [-5.046, 3.763, -6.202], [-5.031, 6.297, -6.195], [-1.26, 1.253, -5.362], [-1.258, 3.776, -5.36], [1.261, 3.783, -5.356], [-3.78, 1.25, -5.349], [-8.814, 3.789, -5.342], [-6.292, 6.304, -5.327], [-3.776, 3.764, -5.337], [-6.295, 3.778, -5.316], [-3.778, 6.29, -5.321], [-1.258, 2.516, -4.464], [1.258, 5.036, -4.46], [-1.258, 5.032, -4.458], [1.256, 2.524, -4.455], [-3.773, 2.511, -4.452], [-8.813, 2.524, -4.447], [-6.294, 5.04, -4.44], [-3.774, 5.03, -4.445], [-6.295, 2.517, -4.438], [-7.553, 2.518, -3.561], [-7.553, 5.036, -3.561], [-5.036, 2.518, -3.561], [-5.036, 5.036, -3.561], [-2.518, 2.518, -3.561], [-2.518, 5.036, -3.561], [0.0, 0.0, -3.561], [0.0, 2.518, -3.561], [0.0, 5.036, -3.561], [-7.553, 3.777, -2.67], [-7.553, 6.294, -2.67], [-5.036, 3.777, -2.67], [-5.036, 6.294, -2.67], [-2.518, 3.777, -2.67], [-5.036, 1.259, -2.67], [0.0, 1.259, -2.67], [0.0, 3.777, -2.67], [-2.518, 1.259, -2.67], [-3.777, 6.294, -1.78], [-6.294, 3.777, -1.78], [-3.777, 1.259, -1.78], [-3.777, 3.777, -1.78], [-1.259, 1.259, -1.78], [-1.259, 3.777, -1.78], [-6.294, 6.294, -1.78], [-8.812, 3.777, -1.78], [1.259, 3.777, -1.78], [-6.294, 2.518, -0.89], [-6.294, 5.036, -0.89], [-3.777, 2.518, -0.89], [-3.777, 5.036, -0.89], [-1.259, 2.518, -0.89], [-1.259, 5.036, -0.89], [-8.812, 2.518, -0.89], [1.259, 2.518, -0.89], [1.259, 5.036, -0.89], [-2.518, 5.036, 0.0], [-5.036, 2.518, 0.0], [0.0, 5.036, 0.0], [-2.518, 2.518, 0.0], [0.0, 0.0, 0.0], [0.0, 2.518, 0.0], [-5.036, 5.036, 0.0], [-7.553, 2.518, 0.0], [-7.553, 5.036, 0.0], [-2.518, 6.294, 0.89], [-5.036, 3.777, 0.89], [-2.518, 1.259, 0.89], [-2.518, 3.777, 0.89], [0.0, 1.259, 0.89], [0.0, 3.777, 0.89], [-5.036, 6.294, 0.89], [-7.553, 3.777, 0.89], [-7.553, 6.294, 0.89], [-1.259, 3.777, 1.78], [-3.777, 1.259, 1.78], [1.259, 3.777, 1.78], [-1.259, 1.259, 1.78], [-6.294, 6.294, 1.78], [-8.812, 3.777, 1.78], [-3.777, 3.777, 1.78], [-3.777, 6.294, 1.78], [-6.294, 3.777, 1.78], [-1.259, 5.036, 2.67], [-3.777, 2.518, 2.67], [1.259, 5.036, 2.67], [-1.259, 2.518, 2.67], [-8.812, 2.518, 2.67], [1.259, 2.518, 2.67], [-3.777, 5.036, 2.67], [-6.294, 2.518, 2.67], [-6.294, 5.036, 2.67], [0.0, 2.518, 3.561], [0.0, 5.036, 3.561], [-7.553, 5.036, 3.561], [0.0, 0.0, 3.561], [-5.036, 5.036, 3.561], [-7.553, 2.518, 3.561], [-2.518, 2.518, 3.561], [-2.518, 5.036, 3.561], [-5.036, 2.518, 3.561], [-5.037, 1.261, 4.436], [-5.04, 3.78, 4.441], [-2.52, 3.769, 4.436], [-2.52, 1.256, 4.441], [-5.035, 6.3, 4.454], [0.002, 3.774, 4.455], [-7.547, 6.296, 4.468], [-7.554, 3.783, 4.461], [0.004, 1.253, 4.46], [-3.783, 3.764, 5.308], [-3.772, 6.3, 5.318], [-1.264, 1.254, 5.332], [-3.784, 1.255, 5.32], [-6.294, 3.799, 5.345], [-1.267, 3.775, 5.33], [1.266, 3.77, 5.362], [-6.282, 6.305, 5.377], [-8.806, 3.77, 5.377], [-3.772, 5.01, 6.167], [-6.284, 2.549, 6.204], [-1.271, 2.507, 6.207], [1.246, 5.045, 6.231], [-1.288, 5.047, 6.209], [-3.792, 2.498, 6.205], [-8.797, 5.018, 6.272], [-6.276, 5.067, 6.279], [-8.788, 2.513, 6.302], [-2.534, 2.513, 7.083], [-2.559, 5.036, 7.083], [-0.047, 5.038, 7.101], [-5.044, 2.507, 7.101], [-4.96, 5.04, 7.108], [-0.025, 2.522, 7.13], [-7.468, 2.513, 7.18], [-7.573, 7.543, 7.174], [-7.529, 5.054, 7.213], [-2.516, 3.771, 7.923], [-2.638, 1.261, 7.947], [-4.959, 3.77, 7.946], [-0.076, 3.792, 7.976], [-2.918, 6.287, 7.971], [-4.595, 6.271, 7.995], [-0.09, 1.272, 7.99], [-7.676, 6.314, 8.066], [-7.376, 3.768, 8.112], [-3.708, 3.742, 8.754], [1.063, 3.8, 8.796], [-1.338, 3.785, 8.754], [-6.036, 3.793, 8.808], [-8.22, 3.714, 9.116], [-2.812, 1.27, 9.125], [-0.475, 1.273, 9.147], [-2.538, 6.269, 9.245], [-4.986, 6.175, 9.308], [-6.903, 6.972, 10.358], [-3.31, 5.085, 10.878], [-8.517, 4.657, 11.597], [-6.175, 3.361, 11.713], [-1.131, 2.186, 11.874], [0.145, 4.802, 12.04], [-3.739, 2.072, 12.178], [-1.956, 4.171, 13.537], [-4.617, 4.065, 13.823], [-5.768, 1.562, 13.811], [0.474, 2.786, 13.861], [-7.271, 3.913, 14.002], [-2.381, 1.234, 14.741], [-5.382, 6.165, 15.296], [-9.159, 3.486, 15.809], [-7.971, 5.952, 15.81], [-3.053, 4.838, 15.85], [-0.615, 3.506, 16.118], [-5.912, 3.228, 16.789], [-1.12, 0.418, 17.409], [-2.653, 2.963, 17.735], [-1.31, 5.534, 17.741], [-6.238, 6.65, 17.733], [-3.897, 5.291, 18.315], [0.622, 2.699, 18.819], [-4.506, 2.596, 19.583]]}}], "notes_on_the_results": {"notes": ["the relaxation of cell 1 stopped before it had settled, so those values aren't a fully relaxed interface's", "the search could add or remove atoms at the chemical potentials given, as if from a reservoir, and the interface energy includes what that gained; had the two crystals been their only source, with pure elements left over, the same cells would give −0.62 J/m², or less if those elements reacted in turn"]}, "run_times": ["structure search with the learned potential PET-MAD (235 atoms): 1,462 s on 16 vCPUs (AMD EPYC).", "r²SCAN relaxation in our DFT code (235 atoms): 938 s on 16 vCPUs (AMD EPYC).", "r²SCAN single point in our DFT code (235 atoms): 1,900 s on 16 vCPUs (AMD EPYC)."]}